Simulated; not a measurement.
{"formula": "KNa3Ag2Sb2", "space_group": "Pm", "property": "refractive index and optical absorption", "method": {"name": "r²SCAN+rVV10 by independent particles, moved to HSE06's gap, without excitons, local fields, phonons or spin–orbit coupling", "program": "dft", "known_error": "In our tests on 54 crystals with direct gaps over 1.2 eV, it missed the refractive index measured below the gap by 3% on average, while Abbe numbers were about a quarter too high, and absorption near the edge was often only half the measured."}, "notes": ["If p, d or f levels of Sb form a band edge, spin–orbit coupling mixes them, which can brighten a weak or forbidden transition, though not one that parity forbids, and can shrink the spread between polarisations.", "The onsets share the error of HSE06's gap. In our tests on 80 compounds of Cu or Ag, HSE06 missed the measured gap by 0.35 eV on average, and was usually too narrow.", "Coordinates of k are in the reciprocal axes of the conventional cell.", "The remaining notes are on the crystal's structure and ground state.", "Without spin–orbit coupling, a narrow gap in r²SCAN+rVV10 of a compound of Sb, Te, Hg or Tl can be too wide as well as too narrow."], "caution": "Some of these results are doubtful; see the notes after them.", "values": {"refractive_index_at_long_wavelengths": 3.08, "electronic_permittivity": 9.48, "refractive_index_at_589_nm": 3.89, "refractive_index_at_589_nm_by_polarisation": {"along b": 3.53, "at 38° from c": 3.24, "at 49° from a": 5.02}, "birefringence_at_long_wavelengths": 0.658, "birefringence_at_589_nm": 1.781, "abbe_number": null, "onset_of_direct_absorption_at_1_per_μm_eV": 1.53, "onset_above_band_gap_eV": 0.43, "onset_of_direct_absorption_at_10_per_μm_eV": 1.8, "direct_absorption_at_589_nm_per_μm": 26, "efficiency_of_an_ideal_solar_cell_0.5_μm_thick_by_direct_absorption_percent": 20.9}, "structure": {"cell": {"a": 5.976, "b": 5.785, "c": 6.534, "beta": 100.24}, "sites": [["K", "1a", 0, 0, 0], ["Na", "1a", 0.3706, 0, 0.6585], ["Na", "1b", 0.091, 0.5, 0.3542], ["Na", "1b", 0.7284, 0.5, 0.6843], ["Ag", "2c", 0.5507, 0.2513, 0.182], ["Sb", "1a", 0.8244, 0, 0.4723], ["Sb", "1b", 0.2823, 0.5, 0.8864]], "relaxed_in": "r²SCAN+rVV10", "starting_structure": "a calculated one from the Open Quantum Materials Database"}, "ground_state": {"method": "r²SCAN+rVV10", "program": "dft", "energy_above_hull_meV_per_atom": 20, "magnetic_order": "none"}, "notes_on_the_results": {"notes": ["Every transition is moved up by 0.20 eV, which makes the least direct gap 1.43 eV, as in HSE06. The band gap in HSE06 is 1.10 eV, and without phonons nothing is absorbed between the two.", "The transition across r²SCAN+rVV10's least direct gap, at the zone-boundary point k = (0.5, 0, −0.5), is weak: its Kane energy 2|p|²/m is 0.83 eV, as a mean over polarisations. The first transition at that point whose mean Kane energy is 1 eV or more lies 0.50 eV higher.", "Some polarisation reaches 1 per μm at 1.46 eV, and at 1.72 eV all of them do, a spread of 0.25 eV. The first polarisation lies at 36° from c and the last at 49° from a, 87° apart.", "Up to 8 eV, the mean ε₂, smoothed by 0.1 eV, has a peak of 15 at 2.8 eV.", "Light of 589 nm lies above the direct gap, so the index there is the real part of a complex one, which we haven't tested and which can change fast with the wavelength. The mean index doesn't rise from 656 nm to 486, where it is 4.16 and 3.70, so it has no Abbe number.", "Sunlight (AM1.5G) offers 44.2 mA/cm² above the band gap of 1.10 eV, of which a film 500 nm thick on a mirror, with no reflection at its front, absorbs 28.5 by direct transitions. With only the radiative loss of a perfect absorber with that gap, a film's efficiency would be 20.9%. With so indirect a gap a real film also absorbs with a phonon's help, as silicon does, and could be far more efficient.", "Spin–orbit coupling, which is left out, narrows the least direct gap by 0.07 eV, and may move the onsets by as much."]}, "run_times": {"this_property": ["HSE06 single point with band energies (8 atoms, 80 k-points, bands at 4 k-points): 12 s on 16 vCPUs (AMD EPYC).", "r²SCAN+rVV10 single point with independent-particle optics (8 atoms, 150 k-points, 75-point k-mesh for the optics, 93 bands, k·p interpolation between the k-points): 1.9 min on 4 vCPUs (Intel Xeon).", "r²SCAN+rVV10 single point with independent-particle optics (8 atoms, 150 k-points, 1 k-point for the optics, 13 empty bands): 69 s on 4 vCPUs (Intel Xeon).", "Together these used 15 vCPU-minutes."]}}